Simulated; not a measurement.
{"series": "A vacancy of O (4-fold in the interior), in a stack of monoclinic HfO₂(010) between Mo(110) electrodes with 5.6 more O per nm², by its depth", "what_changes": "its depth", "about": "These values are gathered from the members' own records, and the series may have further members that aren't given here. A pair of members is compared in the methods that have both. The methods disagree on it if two put it in opposite orders, each by more than any stated margin, and it's otherwise too close to tell if one is within that margin. Signs are counted likewise. A percentage is null where the mean size is within the margin. Agreement between methods doesn't show that they're right.", "quantities": [{"quantity": "the formation energy at the electrode's Fermi level, with atoms from their elements, in eV", "methods_and_checks": ["Plane-wave PAW DFT, with waves that fade out about a cutoff of 510 eV and end at 561, a shifted 2×2×1 k-mesh and 0.2 eV of Gaussian smearing, extrapolated to none. The meta-GGA r²SCAN relaxed all the atoms, and so did the screened hybrid HSE06 for a defect that was put over 3.5 Å into the oxide. The other values, with the meta-GGA LAK's and the GGA PBEsol's, are single points on r²SCAN's structures. Each functional's last run had a search for lower electronic states, and a free spin unless a note says otherwise. A hybrid gives the oxide the widest gap of these, and is the least suited to the metal. Against 10 measured barriers for electrons, in stacks with stoichiometric interfaces, HSE06 was 1.34 eV off on average (42% of their size), mostly too low. That failed our check, as it did no better between like cases than predicting no change. Against 8 measured barriers for electrons, in stacks with oxidised interfaces, HSE06 was 0.80 eV off on average (25% of their size), mostly too low. That failed our check, as it did no better between like cases than predicting no change. A defect's shift of the barrier had the measured sign in 9 of 9 cases in HSE06, as a median over sites, though 7 of those medians were under 0.1 eV. No formation energy or size of a shift was checked. The cell is neutral, so any charge on the defect comes from the electrodes, whose Fermi level sets it. Every value is for this cell's 9.4 × 10¹³ defects per cm², with no correction to a lone defect. Inside the oxide that density favours smaller charges, lowers a positive defect's levels and raises a negative one's. No value has vibrations or temperature."], "members": [{"member": "1.9 Å from the electrode's outer plane at interface 1, where O79 had two Hf and one Mo", "HSE06": 4.67, "LAK": 4.81, "r²SCAN": 4.98, "PBEsol": 4.82}, {"member": "4.4 Å from the electrode's outer plane at interface 1, in the monoclinic HfO₂, where O101 had four Hf", "HSE06": 6.32, "LAK": 6.52, "r²SCAN": 6.6}, {"member": "6.8 Å from the electrode's outer plane at interface 1, in the monoclinic HfO₂, where O121 had four Hf", "note": "Its charge state is 0 in HSE06, LAK and r²SCAN.", "HSE06": 6.47, "LAK": 6.69, "r²SCAN": 6.76}, {"member": "9.4 Å from the electrode's outer plane at interface 1, in the monoclinic HfO₂, where O147 had four Hf", "note": "Its charge state is 0 in HSE06, LAK and r²SCAN.", "HSE06": 6.48, "LAK": 6.69, "r²SCAN": 6.76}, {"member": "9.5 Å from the electrode's outer plane at interface 2, in the monoclinic HfO₂, where O170 had four Hf", "note": "Its charge state is 0 in HSE06, LAK and r²SCAN.", "HSE06": 6.49, "LAK": 6.7, "r²SCAN": 6.78}, {"member": "6.9 Å from the electrode's outer plane at interface 2, in the monoclinic HfO₂, where O194 had four Hf", "note": "Its charge state is 0 in HSE06, LAK and r²SCAN.", "HSE06": 6.46, "LAK": 6.67, "r²SCAN": 6.75}, {"member": "4.3 Å from the electrode's outer plane at interface 2, in the monoclinic HfO₂, where O216 had four Hf", "note": "It's only metastable here: a relaxation in which the vacancy hopped or its surroundings rebonded gave a lower formation energy, of about 4.67 eV in HSE06 and about 4.88 eV in r²SCAN.", "HSE06": 6.29, "LAK": 6.47, "r²SCAN": 6.54}, {"member": "1.7 Å from the electrode's outer plane at interface 2, where O255 had two Hf and two Mo", "HSE06": 4.3, "LAK": 4.38, "r²SCAN": 4.49, "PBEsol": 4.35}], "agreement": {"margin": 0.05, "all methods": {"on_each_member's_sign": {"agree": 8, "disagree": 0}, "on_each_pair's_order": {"agree": 21, "disagree": 0, "too_close_to_tell": 7}}, "LAK against HSE06": {"on_each_member's_sign": {"agree": 8, "disagree": 0}, "on_each_pair's_order": {"agree": 21, "disagree": 0, "too_close_to_tell": 7}, "mean_difference": 0.181, "mean_absolute_difference_as_percent_of_the_mean_size": 3.1, "mean_absolute_difference_in_changes_between_members_as_percent_of_their_mean_size": 5.7}, "r²SCAN against HSE06": {"on_each_member's_sign": {"agree": 8, "disagree": 0}, "on_each_pair's_order": {"agree": 21, "disagree": 0, "too_close_to_tell": 7}, "mean_difference": 0.272, "mean_absolute_difference_as_percent_of_the_mean_size": 4.6, "mean_absolute_difference_in_changes_between_members_as_percent_of_their_mean_size": 4.3}, "PBEsol against HSE06": {"on_each_member's_sign": {"agree": 2, "disagree": 0}, "on_each_pair's_order": {"agree": 1, "disagree": 0}, "mean_difference": 0.1, "mean_absolute_difference_as_percent_of_the_mean_size": 2.2, "mean_absolute_difference_in_changes_between_members_as_percent_of_their_mean_size": 27.0}}}, {"quantity": "the shift of the electron barrier at the nearer interface, in eV", "methods_and_checks": ["Plane-wave PAW DFT, with waves that fade out about a cutoff of 510 eV and end at 561, a shifted 2×2×1 k-mesh and 0.2 eV of Gaussian smearing, extrapolated to none. The meta-GGA r²SCAN relaxed all the atoms, and so did the screened hybrid HSE06 for a defect that was put over 3.5 Å into the oxide. The other values, with the meta-GGA LAK's and the GGA PBEsol's, are single points on r²SCAN's structures. Each functional's last run had a search for lower electronic states, and a free spin unless a note says otherwise. A hybrid gives the oxide the widest gap of these, and is the least suited to the metal. Against 10 measured barriers for electrons, in stacks with stoichiometric interfaces, HSE06 was 1.34 eV off on average (42% of their size), mostly too low. That failed our check, as it did no better between like cases than predicting no change. Against 8 measured barriers for electrons, in stacks with oxidised interfaces, HSE06 was 0.80 eV off on average (25% of their size), mostly too low. That failed our check, as it did no better between like cases than predicting no change. A defect's shift of the barrier had the measured sign in 9 of 9 cases in HSE06, as a median over sites, though 7 of those medians were under 0.1 eV. No formation energy or size of a shift was checked. The cell is neutral, so any charge on the defect comes from the electrodes, whose Fermi level sets it. Every value is for this cell's 9.4 × 10¹³ defects per cm², with no correction to a lone defect. Inside the oxide that density favours smaller charges, lowers a positive defect's levels and raises a negative one's. No value has vibrations or temperature."], "members": [{"member": "1.9 Å from the electrode's outer plane at interface 1, where O79 had two Hf and one Mo", "HSE06": -0.07, "LAK": -0.06, "r²SCAN": -0.06, "PBEsol": -0.06}, {"member": "4.4 Å from the electrode's outer plane at interface 1, in the monoclinic HfO₂, where O101 had four Hf", "HSE06": -0.02, "LAK": -0.01, "r²SCAN": -0.02}, {"member": "4.3 Å from the electrode's outer plane at interface 2, in the monoclinic HfO₂, where O216 had four Hf", "note": "It's only metastable here: a relaxation in which the vacancy hopped or its surroundings rebonded gave a lower formation energy, of about 4.67 eV in HSE06 and about 4.88 eV in r²SCAN.", "HSE06": -0.03, "LAK": 0.0, "r²SCAN": -0.02}, {"member": "1.7 Å from the electrode's outer plane at interface 2, where O255 had two Hf and two Mo", "HSE06": -0.07, "LAK": -0.06, "r²SCAN": -0.06, "PBEsol": -0.05}], "agreement": {"margin": 0.02, "all methods": {"on_each_member's_sign": {"agree": 2, "disagree": 0, "too_close_to_tell": 2}, "on_each_pair's_order": {"agree": 4, "disagree": 0, "too_close_to_tell": 2}}, "LAK against HSE06": {"on_each_member's_sign": {"agree": 2, "disagree": 0, "too_close_to_tell": 2}, "on_each_pair's_order": {"agree": 4, "disagree": 0, "too_close_to_tell": 2}, "mean_difference": 0.015, "mean_absolute_difference_as_percent_of_the_mean_size": 31.6, "mean_absolute_difference_in_changes_between_members_as_percent_of_their_mean_size": 31.6}, "r²SCAN against HSE06": {"on_each_member's_sign": {"agree": 2, "disagree": 0, "too_close_to_tell": 2}, "on_each_pair's_order": {"agree": 4, "disagree": 0, "too_close_to_tell": 2}, "mean_difference": 0.0075, "mean_absolute_difference_as_percent_of_the_mean_size": 15.8, "mean_absolute_difference_in_changes_between_members_as_percent_of_their_mean_size": 15.8}, "PBEsol against HSE06": {"on_each_member's_sign": {"agree": 2, "disagree": 0}, "on_each_pair's_order": {"agree": 0, "disagree": 0, "too_close_to_tell": 1}, "mean_difference": 0.015, "mean_absolute_difference_as_percent_of_the_mean_size": 21.4, "mean_absolute_difference_in_changes_between_members_as_percent_of_their_mean_size": null}}}]}